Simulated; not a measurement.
{"formula": "DyFeO3", "space_group": "Pnma", "property": "the electronic and static permittivities, Born charges and optical vibrations at Γ", "method": {"name": "the dielectric response, starting from the crystal as relaxed in r²SCANh", "program": "our DFT code", "run_in": "r²SCAN, with HSE06's ε∞", "as_run": ["A magnet's response isn't set up here in r²SCANh, so the crystal was relaxed again in r²SCAN. Its cell is then 0.4% larger, and its gap on the k-mesh is 1.70 eV."], "in_general": "Perturbation theory gives the electronic permittivity and, except in most magnets, the Born charges. Where it can't take the ground state's functional, another stands in. Harmonic vibrations give the ions' part. Against measurements, r²SCAN's electronic permittivity was typically 5% off (HSE06's 2%), at worst 31% high or 66% low, and the top frequency 3%. Across 120 crystals, r²SCAN's static permittivity was typically 4% off below 20, and 21% above. Our DFT code gives the electrons' response and force constants. A repeat uses VASP. Our own scripts take slopes where runs give only forces or Berry phases, impose symmetry and sum rules, find the modes, and apply Gonze and Lee's formulas.", "caveats": ["Our DFT code calculated the vibrations at Γ and the Born charges in r²SCAN, from the forces and the Berry phases with atoms moved, for the relaxed crystal, in its magnetic order. Perturbation theory here doesn't take that functional with spin, so the electronic permittivity is HSE06's, on the same structure. In our tests HSE06's electronic permittivity was 5% below the measured one in MnO, and 7 to 25% below PBEsol+U's in four oxides.", "Our PAW files hold the 4f electrons of Dy in the core, as those of a trivalent ion, so its 4f moments and levels are left out unless a method treats that shell by name."]}, "notes": ["A magnet's response isn't set up here in r²SCANh, so the crystal was relaxed again in r²SCAN. Its cell is then 0.4% larger, and its gap on the k-mesh is 1.70 eV.", "Our DFT code calculated the vibrations at Γ and the Born charges in r²SCAN, from the forces and the Berry phases with atoms moved, for the relaxed crystal, in its magnetic order. Perturbation theory here doesn't take that functional with spin, so the electronic permittivity is HSE06's, on the same structure. In our tests HSE06's electronic permittivity was 5% below the measured one in MnO, and 7 to 25% below PBEsol+U's in four oxides."], "structure": {"cell": {"a": 5.583, "b": 7.58, "c": 5.254}, "sites": [["Dy", "4c", 0.0699, 0.25, 0.4805], ["Fe", "4a", 0, 0, 0], ["O", "4c", 0.4607, 0.25, 0.6118], ["O", "8d", 0.1955, 0.5573, 0.693]], "relaxed_in": "r²SCANh", "starting_structure": "a measured one from the Crystallography Open Database"}, "values": {"electronic_permittivity": "4.99 (in HSE06, on the structure from r²SCAN)", "static_permittivity": 28.2, "refractive_index": "2.233 (in HSE06, on the structure from r²SCAN)", "birefringence": "0.051 (in HSE06, on the structure from r²SCAN)", "lowest_optical_vibration_at_Γ_in_cm⁻¹": "78 (in r²SCAN)", "highest_vibration_at_Γ_without_the_longitudinal_shift_in_cm⁻¹": "630 (in r²SCAN)", "highest_vibration_at_Γ_with_the_longitudinal_shift_in_cm⁻¹": 682}, "notes_on_the_results": {"notes": ["Electronic permittivity ε∞, with the ions held: 5.10 along a, 4.88 along b and 4.98 along c, with a mean of 4.99. Well below the gap and above the vibrations, the mean gives a refractive index of 2.233, and the birefringence is 0.051.", "Born charges in e, as means over directions: Dy +3.87, Fe +4.31, O1 −2.74 (principal values −3.42, −2.81 and −1.99), O2 −2.72 (principal values −3.56, −2.41 and −2.19).", "Static permittivity, with the ions free and the cell held: 27.3 along a, 28.6 along b and 28.7 along c, with a mean of 28.2. Of the 23.2 that the ions add to the mean, 3.98 comes from the vibration at 235 cm⁻¹ (kinetic energy 64% Fe and 33% O), 3.62 from that at 232 cm⁻¹ (59% O and 36% Fe) and 3.20 from that at 304 cm⁻¹ (54% Fe and 44% O). The lowest vibration that adds 0.1 or more is at 108 cm⁻¹ (78% Dy and 19% Fe), and adds 0.14. The polar vibrations' mean frequency, weighted by what each adds and taken over inverse squares, is 226 cm⁻¹.", "Optical vibrations at Γ, without the longitudinal shift, run from 78 to 630 cm⁻¹, and number 57. The lowest one's kinetic energy is 81% Dy and 11% O, and the highest one's 100% O. With the field that a long polar wave brings, the highest frequency in any direction is 682 cm⁻¹, and that vibration's kinetic energy is 81% O and 15% Fe.", "For comparison, the crystal was relaxed again and calculated wholly in PBEsol, with a U of 3.5 eV on Fe. Its volume there is 0.4% smaller. That gives a mean electronic permittivity of 6.42 and a static one of 26.6, with the lowest vibration at 75 cm⁻¹."]}, "run_times": {"this_calculation": ["Our DFT code, r²SCAN single point (20 atoms, 54 k-points, spin-polarised): 38 s on 4 vCPUs (Intel Xeon).", "Our DFT code, r²SCAN single point (20 atoms, 180 k-points, spin-polarised): 19 s on 16 vCPUs (Intel Xeon).", "Our DFT code, r²SCAN relaxation (20 atoms, 54 k-points, spin-polarised, 6 steps): 8 s on 16 vCPUs (AMD EPYC).", "Our DFT code, r²SCAN single point with band energies, 2 runs (20 atoms, 180 k-points, spin-polarised): 17 s (bands at 20 k-points) and 19 s (bands at 102 k-points) on 16 vCPUs.", "Our DFT code, r²SCAN finite-difference Γ-point phonons with their ground state (20 atoms, 72 k-points, spin-polarised): 6.4 min on 16 vCPUs (AMD EPYC).", "Our DFT code, r²SCAN single point with Berry-phase polarisation, 18 runs (20 atoms, 144 k-points, spin-polarised): 48 s to 2.6 min each on 16 vCPUs, summing to 29 min.", "Our DFT code, HSE06 single point (20 atoms, 24 k-points, spin-polarised): 2.7 min on 16 vCPUs (Intel Xeon).", "Our DFT code, HSE06 DFPT permittivity and Born charges with their ground state (20 atoms, 24 k-points, spin-polarised): 9.7 min on 32 vCPUs (Intel Xeon).", "Our DFT code, PBEsol+U single point (20 atoms, 54 k-points, spin-polarised): 40 s on 4 vCPUs (Intel Xeon).", "Our DFT code, PBEsol+U single point (20 atoms, 180 k-points, spin-polarised): 12 s on 16 vCPUs (AMD EPYC).", "Our DFT code, PBEsol+U relaxation (20 atoms, 54 k-points, spin-polarised, 7 steps): 24 s on 16 vCPUs (AMD EPYC).", "Our DFT code, PBEsol+U single point with band energies, 2 runs (20 atoms, 180 k-points, spin-polarised): 30 s (bands at 5 k-points) and 45 s (bands at 102 k-points) on 16 vCPUs (Intel Xeon).", "Our DFT code, PBEsol+U DFPT Γ-point phonons, permittivity and Born charges with their ground state (20 atoms, 72 k-points, 288-point k-mesh for the field's response in a reduced basis, spin-polarised): 26 min on 16 vCPUs (AMD EPYC).", "Together these used 23 vCPU-hours."]}}